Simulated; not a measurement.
{"formula": "Ca2ZnGa3", "space_group": "Fmmm", "property": "plasma frequency and Fermi velocity", "method": {"name": "r²SCAN", "program": "The DFT code and BoltzTraP2 26.3.1", "known_error": "In our tests on 28 metals, its plasma frequencies missed the measured ones by 13% in the median and were mostly too high, most of all in the magnets Fe and FeSn, at 1.7 and 2.6 times the measured."}, "notes": ["BoltzTraP2 interpolated the bands from 7406 irreducible k-points. The sums over the Fermi surface are at 300 K, without spin–orbit coupling. The plasma frequency is Drude's, unscreened. All electrons are taken to have one mean free path λ, which isn't calculated. Correlations that make electrons heavier are left out."], "values": {"plasma_frequency_eV": 4.3, "rms_fermi_velocity_1e5_m_per_s": 6.71, "resistivity_times_mean_free_path_1e-16_ohm_m2": 19.0, "lowest_plasma_frequency_eV": 3.47, "highest_plasma_frequency_eV": 5.46, "resistivity_times_mean_free_path_along_best_axis_1e-16_ohm_m2": 12.0, "resistivity_times_mean_free_path_along_worst_axis_1e-16_ohm_m2": 29.5}, "structure": {"cell": {"a": 7.666, "b": 8.814, "c": 15.242}, "sites": [["Ca", "8f", 0.25, 0.25, 0.25], ["Ca", "8g", 0.2458, 0, 0], ["Zn", "8i", 0, 0, 0.1672], ["Ga", "8i", 0, 0, 0.3329], ["Ga", "16m", 0, 0.2489, 0.4163]], "relaxed_in": "r²SCAN", "starting_structure": "a calculated one from the Alexandria database"}, "ground_state": {"method": "r²SCAN", "program": "dft", "energy_above_hull_meV_per_atom": 19, "magnetic_order": "none"}, "notes_on_the_results": {"notes": ["The plasma frequency is 5.46 eV along a, 3.71 along b and 3.47 along c, with a root mean square of 4.30. On their own k-mesh, these sums have 0.34 states per eV and atom at the Fermi level.", "The resistivity times λ is 12.0 × 10⁻¹⁶ Ω m² along a, 24.7 along b and 29.5 along c, with a harmonic mean of 19.0.", "The remaining notes are on the crystal's structure and ground state.", "Another structure of this formula, one from the Materials Project in space group Cm, lies 19 meV per atom below the crystal."]}, "run_times": {"this_property": ["r²SCAN single point with band energies, 14 runs (12 atoms, 189 k-points): from 23 s (bands at 62 k-points) to 2.6 min (bands at 2,469 k-points) on 16 vCPUs (Intel Xeon), summing to 18 min.", "BoltzTraP2, band interpolation and Boltzmann transport, 5 runs (12 atoms, 6 bands): from 6 s (62 irreducible k-points) to 50 s (2,657 irreducible k-points) on 4 vCPUs (AMD EPYC), summing to 86 s.", "BoltzTraP2, band interpolation and Boltzmann transport (12 atoms, 6 bands, 7,406 irreducible k-points): 3.2 min on 32 vCPUs (AMD EPYC).", "Together these used 6.5 vCPU-hours."]}}